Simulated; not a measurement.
{"formula": "RhPd3Pt4", "space_group": "Immm", "property": "Bader charges", "method": {"name": "r²SCAN, with Bader's analysis of the density", "program": "our DFT code", "known_error": "In our tests on over 100 crystals, our DFT code's and VASP's mean charges of an element differed by 0.01 e in the median, and by about 0.3 e at most, in perchlorates, where our DFT code's match a calculation with all the electrons."}, "notes": ["A Bader charge is not an oxidation state: in a salt it's usually smaller, and in an alloy it also counts how the atoms share the space.", "Our own script averages the atoms' charges, and gives any maximum of the density on a bond between two like atoms of a non-metal or metalloid to those atoms.", "Electrons between the atoms, as in an electride, count as an atom's unless the density has a maximum there.", "The values leave out spin–orbit coupling."], "structure": {"cell": {"a": 2.727, "b": 4.7, "c": 18.889}, "sites": [["Rh", "2a", 0, 0, 0], ["Pd", "2c", 0.5, 0.5, 0], ["Pd", "4i", 0, 0, 0.2481], ["Pt", "4j", 0.5, 0, 0.1222], ["Pt", "4j", 0.5, 0, 0.374]], "relaxed_in": "r²SCAN", "starting_structure": "a calculated one from the Alexandria database"}, "values": {"mean_charges_e": {"Rh": 0.18, "Pd": 0.08, "Pt": -0.1}, "mean_basin_volumes_Å3": {"Rh": 14.1, "Pd": 14.3, "Pt": 16.0}}, "ground_state": {"method": "r²SCAN", "program": "our DFT code", "energy_above_hull_meV_per_atom": 64, "magnetic_order": "none"}, "run_times": {"this_property": ["Our DFT code, r²SCAN single point with Bader charges (8 atoms, 784 k-points): 75 s on 4 vCPUs (Intel Xeon)."]}}